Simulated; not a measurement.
{"formula": "Nd2CuO4", "space_group": "I4/mmm", "property": "a lanthanide's 4f levels, the gap with them, and whether a valence holds", "method": {"name": "r²SCAN+U on the 4f shell, starting from the crystal as relaxed in r²SCAN+U (U = 3 eV on Cu)", "program": "our DFT code", "settings": {"U": 5, "valence": 3}, "run_in": "r²SCAN+U, with Nd³⁺ and U = 5 eV", "in_general": "The crystal is recalculated, unmoved, with U on the 4f electrons, their spins usually parallel, without spin–orbit coupling or multiplets. Gaps are mostly too narrow: at U = 5 eV, EuO gets 0.3 eV in its measured cell, against 0.9 measured (Steeneken, arXiv:1203.6771), and less if relaxed without U. Trivalent ions' 4f levels lie 1.5 to 2.5 eV too low against anions' states, which widens Ce³⁺'s gaps. Our DFT code or VASP gives the states and their weights on the 4f shell, and our own scripts steer the shell to its valence and read the levels from those weights.", "caveats": ["Against an anion's states this method often puts a trivalent ion's 4f levels 1.5 to 2.5 eV too low, as measured gaps show. So the filled one may really lie above them.", "The U of 5 eV was chosen here among published values, partly by the measured gaps of the lanthanides' sesquioxides, which may have included this crystal.", "Our PAW files hold the 4f electrons of Nd in the core, as those of a trivalent ion, so its 4f moments and levels are left out unless a method treats that shell by name."]}, "notes": ["Which orbitals are filled was chosen by a search in PBEsol+U, which doesn't prove that no filling is lower."], "values": {"band_gap_with_the_4f_electrons_by_r²SCAN+U_in_eV": 0.79, "position_of_the_highest_filled_4f_level_by_r²SCAN+U_in_eV": -2.1, "position_of_the_lowest_empty_4f_level_by_r²SCAN+U_in_eV": 4.9, "whether_the_4f_shell_keeps_its_valence_in_r²SCAN+U": true}, "structure": {"cell": {"a": 3.957, "c": 12.247}, "sites": [["Nd", "4e", 0, 0, 0.351], ["Cu", "2a", 0, 0, 0], ["O", "4c", 0, 0.5, 0], ["O", "4d", 0, 0.5, 0.25]], "relaxed_in": "r²SCAN+U (U = 3 eV on Cu)", "starting_structure": "a measured one from the Crystallography Open Database"}, "notes_on_the_results": {"notes": ["4f levels: our DFT code calculated the crystal again in r²SCAN+U, with U − J = 5 eV on Nd's 4f electrons, which are in the valence, without spin–orbit coupling and without moving an atom. It started Nd as Nd³⁺, 4f³, with all 4f spins parallel.", "The ground state's U of 3 eV on Cu is kept, and those electrons began in the ground state's orbitals, with no new search of their states.", "The shell keeps that count. Its empty orbitals take 0.17 electrons more, by mixing with the neighbours' states.", "The highest filled 4f level is centred 2.1 eV below the top of the filled states that are less than half 4f, and the lowest empty one 4.9 eV above that top. Against an anion's states this method often puts a trivalent ion's 4f levels 1.5 to 2.5 eV too low, as measured gaps show. So the filled one may really lie above them.", "Band gap with the 4f electrons: 0.79 eV, from states that are 9% 4f to states that are 0% 4f.", "The spin moment on Nd is 2.89 μB, and the net spin moment 6.00 μB per formula unit. By Hund's rules the free ion has an orbital moment too, which is left out here, and which opposes the spin, for J = 9/2 and gJ = 3.27 μB."]}, "run_times": {"this_calculation": ["Our DFT code, r²SCAN+U ground state, after a search of 4f occupations in PBEsol+U (14 atoms, 36 k-points, spin-polarised): 79 s on 16 vCPUs (AMD EPYC)."]}}